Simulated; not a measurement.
{"formula": "CsKZrS3", "space_group": "C2/c", "property": "point defect", "of": {"defect": "K vacancy"}, "method": {"name": "DD-RSH-CAM supercell at one k-point, with the atoms held where r²SCAN+rVV10 left them after a search in PBEsol, and corrected for its size", "program": "VASP 6.6.1, with our DFT code for the band gap and the permittivities, and pydefect 0.10.1 for the correction"}, "notes": ["Charges from +3 to −1 were calculated, in a supercell of 48 atoms whose images lie 11.3 Å apart. There, at one mean-value k-point, away from Γ, VASP relaxed 16 defect structures with PBEsol, and then, with r²SCAN+rVV10, the best at each charge that the defect held. A relaxation stops, often at its first step in the second functional, once it is predicted to gain under 4 meV more in the first or 8 meV in the second, and that gain is counted. One that runs out of steps may have up to 50 meV left. The size correction (after Kumagai and Oba) uses a static permittivity of 7.5 to 14.9 by axis.", "VASP then ran DD-RSH-CAM on four of the defect's structures and on the perfect cell, with the atoms held. Those are the states that were stable in r²SCAN or might become so, and the hybrid hasn't tested any other charge. The valence-band top is the perfect cell's highest level, moved by r²SCAN's step from its k-point to the true top, and the gap of 4.0 eV is DD-RSH-CAM's by our DFT code. DD-RSH-CAM's share of exact exchange falls from 100% at short range to 25% at long range, which is the inverse of the crystal's electronic permittivity, and is half way between at 0.4 Å. Where a band edge is made of d levels whose shell isn't full, DD-RSH-CAM's gap can be far too wide: by 1 to 3 eV in the monoxides from MnO to NiO (Liu et al., 2020, J. Phys.: Condens. Matter 32, 015502). In our tests it is 0.7 eV too wide in TiO₂, whose shell is empty, and in LiCoO₂, whose cobalt has no moment, it is 6.5 eV where HSE06 gives 4.2.", "Only the nearest neighbours are listed, so longer bonds may be left out.", "The remaining notes are on the crystal's structure and ground state.", "The gap in r²SCAN+rVV10 is typically 20 to 30% too narrow, by our tests."], "caution": "Some of these results are doubtful; see the notes after them.", "values": {"host_band_gap_eV": 4.01, "stable_charges": null, "transition_levels": [{"charges": "+3/+1", "above_valence_band_eV": null, "below_conduction_band_eV": null}, {"charges": "+1/-1", "above_valence_band_eV": 1.29, "below_conduction_band_eV": 2.72}]}, "structure": {"cell": {"a": 7.427, "b": 14.812, "c": 6.937, "beta": 102.75}, "sites": [["Cs", "4e", 0, 0.2561, 0.25], ["K", "4e", 0, 0.5879, 0.25], ["Zr", "4e", 0, 0.9522, 0.25], ["S", "4e", 0, 0.792, 0.25], ["S", "8f", 0.2179, 0.0408, 0.5029]], "relaxed_in": "r²SCAN+rVV10", "starting_structure": "a calculated one from the Alexandria database"}, "ground_state": {"method": "r²SCAN+rVV10", "program": "our DFT code", "energy_above_hull_meV_per_atom": 22, "magnetic_order": "none"}, "notes_on_the_results": {"notes": ["As the Fermi level rises through the gap, the defect's charge seems to go from +3 to +1, then −1. (+3/+1) isn't settled: at a charge of +2, its electron might trap itself in so polar a crystal, and no distortion that would trap it was calculated. Whatever that state's energy, the charges +3 and +1 cross 0.94 eV above the valence-band top and 3.08 eV below the conduction-band bottom. The charge of +1 may not be stable at all, since the state at a charge of +2 may lie lower. (+1/−1) lies 1.29 eV above the valence-band top and 2.72 eV below the conduction-band bottom. It takes more than one electron at once (negative U), and there the charge 0 lies 0.28 eV higher.", "Counting from the valence-band top, the study from r²SCAN+rVV10's energies, in HSE06's gap of 3.0 eV, has (+3/+1) unsettled at 0.25 eV; (+1/0) unsettled at 0.43 eV; (0/−1) at 0.80 eV. That puts (0/−1) 2.20 eV below HSE06's conduction-band bottom. That study's energy at a charge of 0 isn't plain r²SCAN's, whose self-interaction tends to spread a carrier. The trapped hole's energy is taken from its orbital, as calculated in the same structure without that carrier.", "At a charge of −1, its 5 nearest S (at first 3.02 to 3.09 Å away) move by under 0.05 Å on average. At a charge of +1, one S atom nearby moves 1.3 Å towards the site, and then has 1 S at 2.10 Å and 1 Zr at 2.50 Å, while one other S atom moves 0.7 Å towards the site. At a charge of +3, one S atom nearby moves 1.3 Å towards the site, and then has 1 S at 2.10 Å and 1 Zr at 2.50 Å, while one other S atom moves 1.3 Å towards the site, and 4 atoms have between them formed 2 S–S bonds of 2.10 Å.", "With self-interaction taken out, the study in r²SCAN traps a hole 0.80 eV from the valence-band top, at a charge of 0. Methods can differ by half an eV or more on such a carrier, even on one structure."], "on_the_method": {"known_error": "This sort of defect wasn't checked systematically, but donors' levels deeper than 0.1 eV were 0.4 eV from measured ones on average, and anion vacancies' 0.2 eV."}}, "run_times": {"this_property": ["Our DFT code, r²SCAN DFPT permittivity and Born charges with their ground state (12 atoms, 45 k-points, further k-points of its own for the field's response): 10 s on 16 vCPUs (AMD EPYC).", "Our DFT code, RPA@r²SCAN dielectric matrix at one q-point with its ground state (12 atoms, 3 k-points, 1,552 empty bands, 150 eV screening cutoff): 30 s on 16 vCPUs (AMD EPYC).", "Our DFT code, DD-RSH-CAM single point (12 atoms, 24 k-points): 47 s on 16 vCPUs (AMD EPYC).", "Our DFT code, DD-RSH-CAM's screened stand-in single point with band energies (12 atoms, 24 k-points, bands at 2 k-points): 70 s on 16 vCPUs (AMD EPYC).", "Our DFT code, r²SCAN single point, 2 runs (12 atoms): 10 s (24 k-points) and 27 s (120 k-points) on 4 vCPUs (Intel Xeon).", "Our DFT code, r²SCAN single point with band energies (12 atoms, 24 k-points, bands at 82 k-points): 7 s on 16 vCPUs (AMD EPYC).", "Our DFT code, r²SCAN single point with band energies, 2 runs (12 atoms): 17 s (60 k-points, bands at 4 k-points) and 24 s (24 k-points, bands at 40 k-points) on 4 vCPUs (Intel Xeon).", "Our DFT code, HSE06 single point with band energies (12 atoms, 24 k-points, bands at 2 k-points): 57 s on 16 vCPUs (AMD EPYC).", "Our DFT code, r²SCAN DFPT Γ-point phonons, permittivity and Born charges with their ground state (12 atoms, 45 k-points, further k-points of its own for the field's response): 44 s on 16 vCPUs (AMD EPYC).", "pydefect, finite-size charge corrections, 28 runs: 1 to 4 s each on 4 vCPUs (AMD EPYC), summing to 61 s.", "Its runs, timed or not, include those on the perfect crystal, and the semilocal search for the defect's structures."]}}